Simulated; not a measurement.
{"subject": "Diffusion of one Mo adatom on one layer of pseudomorphic Pt on Ru(0001)", "series": ["Adatoms on one layer of pseudomorphic Pt on Ru(0001), in which the adatom changes", "Mo adatoms on Ru(0001), with a pseudomorphic cap beneath them, in which the cap changes"], "substrate": "The cell has Pt₁₆Ru₄₈ and one adatom, in 10.79 × 10.79 Å at 60°, and is 21.9 Å high. It was cut from the hcp crystal (a = 2.697 Å in r²SCAN+rVV10, and r²SCAN+rVV10's c/a of 1.577), with close-packed rows along x, and its lowest 32 atoms are held. The added element's arrangement is a chosen model, begun on the sites that continue the metal's own stacking, and wasn't compared with others, such as mixed, clustered or misfitted ones. The clean slab was relaxed in each semilocal method, also from one random shake, which found nothing lower by over 0.02 eV. No other reconstruction was tried, whatever the real face does.", "method": {"r²SCAN+rVV10": "Plane-wave PAW in the DFT code, with a cutoff of 570 eV (the middle of a smooth one), 3 × 3 k-points centred on Γ, Gaussian smearing of 0.15 eV extrapolated to zero, and a dipole correction. Spin is collinear, with a free moment. Each site and saddle is converged to 0.03 eV/Å on DFT's own forces, and each saddle's DFT curvature along its path is negative or nearly zero, unless a doubt says otherwise. Forces had an SCF tolerance of 1e-6 eV an atom, which is looser than the default. Each energy had the default, and the program's search for lower electronic states.", "PBEsol": "Converged in the same way at its own lattice constant (-0.2%), with a cutoff of 420 eV. Its points began at r²SCAN+rVV10's, and it had no search of its own for other sites or paths.", "RPBE": "Converged in the same way at its own lattice constant (+1.4%), with a cutoff of 420 eV. Its points began at r²SCAN+rVV10's, and it had no search of its own for other sites or paths.", "search": "The learned potential PET-MAD-S v1.6.0 and then PET-OMat-S v1.0.0, corrected to this case's 19 r²SCAN+rVV10 points, proposed the structures. From 6 unlike places it found 2 sites and traced 1 path between sites, and 4 exchanges with one surface atom, of which DFT followed the lowest if it came within about 0.6 eV of the hops. Every energy here is DFT's, but which sites a saddle joins, and the stability of each point in other directions, rest on that corrected potential. An exchange that DFT didn't follow can still end far below the adatom's lowest site.", "left_out": "The energies have no zero-point or thermal part, and no spin–orbit coupling. The cell is neutral, and the surface has no defects but those named."}, "known_errors": ["No measurement on a strained, capped, alloyed or partly covered metal was compared. Against 87 measured barriers on flat faces, mostly of metals, r²SCAN+rVV10's median error is 26% (0.08 eV), more often too high than too low, which misses our mark of 20%. Between cases that share an adatom or a substrate and differ by over 0.1 eV, it has the right order in 169 of 186 pairs, with a mean error of 47% of the mean difference. The measurements have errors too, and those of different laboratories sometimes differ severalfold. On the 67 that all three have, the median errors are 25% in r²SCAN+rVV10, 26% in PBEsol and 19% in RPBE.", "Against 26 measured adsorption energies of metal atoms, nearly all on metals, r²SCAN+rVV10's median error is 26% (0.53 eV; always guessing the measured median gives 15%), and it binds too strongly in 21. That misses our mark of 10%.", "A harder search from other starts, begun on another potential, was made for 24 random cases of this sort. It changed none of 31 barriers by over 0.03 eV, and 2 more had a value in only one of the searches. Rearranged structures are only met by chance, and it met one over 0.1 eV below the usual search's lowest in 1 of those cases. In one its lowest site was 1.6 eV (20%) higher.", "In 15 random cases on flat metals, two more layers with a finer k-mesh and more vacuum changed barriers by a mean of 0.01 eV (2% of their mean size) and at most 0.03 eV, and adsorption energies by a mean of 0.04 eV (1% or less of their mean size) and at most 0.14 eV. In 1 case the larger cell gave no barrier. In one more the two cells' lowest sites were unlike structures, 2.8 eV apart.", "In 11 random cases on flat metals, a wider cell changed barriers by a mean of 0.01 eV (3% of their mean size) and at most 0.07 eV, and adsorption energies by a mean of 0.04 eV (1% of their mean size) and at most 0.11 eV. In one more the two cells' lowest sites were unlike structures, 1.1 eV apart."], "meanings": "An adsorption energy is from the clean slab and the free atom, and is negative where the atom binds. A barrier for hopping is the highest saddle on the lowest route that was found from the adatom's lowest site to a copy of it, less that site's energy. A structure counts as rearranged, and not as a site, if an atom of the slab has left its place, or if the adatom lies over 2 Å below where it would touch the slab from above (by covalent radii).", "energies_eV": {"barrier for hopping, in the easiest direction": {"r²SCAN+rVV10": 0.125, "PBEsol": 0.18, "RPBE": 0.14}, "adsorption energy": {"r²SCAN+rVV10": -3.357, "PBEsol": -3.835, "RPBE": -2.826}}, "agreement_between_methods": ["The barrier for hopping spans 0.055 eV among these 3 methods, or 37% of their mean size.", "The adsorption energy spans 1.009 eV among these 3 methods, or 30% of their mean size.", "They agree on the sign of each energy that more than one of them gives."], "rates_per_second": {"about": "At 25, 100, 250 and 400 °C, for crossing one copy of that saddle from the site that its barrier counts from, by transition-state theory with no tunnelling or recrossing. Every method takes r²SCAN+rVV10's prefactors, which treat the adatom alone, on a held slab, as a quantum harmonic oscillator. The prefactors haven't been checked against measurements, and an error of 0.1 eV in a barrier changes a rate 49-fold at 25 °C and 5.6-fold at 400 °C.", "hopping, in the easiest direction": {"prefactor": "1.9e12, 1.9e12, 1.9e12, 1.9e12 (from vibrations of 2.4, 2.4 and 4.7 THz at the site, and 2.9 and 4.8 THz across the saddle)", "note": "The barrier is under 3 kT from 250 °C in r²SCAN+rVV10, and from 400 °C in RPBE. The motion is then no longer by separate hops, and the rate is only a scale.", "r²SCAN+rVV10": "1.4e10, 3.8e10, 1.2e11, 2.2e11", "PBEsol": "1.7e9, 6.9e9, 3.4e10, 8.4e10", "RPBE": "8.1e9, 2.4e10, 8.4e10, 1.7e11", "fastest_over_slowest": "8.5, 5.5, 3.4, 2.6"}}, "routes_in_r²SCAN+rVV10": {"barrier for hopping, in the easiest direction": "Routes of this height span the whole plane. On the corrected potential one of them has 2 moves, of 1.6 and 1.6 Å, and advances by (-2.7, 0.0) Å."}, "sites_and_saddles_in_r²SCAN+rVV10": {"lowest site": {"place": "an hcp hollow (above an atom of the second layer)", "nearest_neighbours_A": "3 Pt at 2.60", "height_over_the_clean_slab's_outermost_atom_A": 2.07, "most_displaced_atom_of_the_slab": "Pt, by 0.03 Å", "adatom's_Bader_charge_e": 0.83, "adatom's_Hirshfeld_moment_muB": 3.4, "cell's_moment_muB": 3.27, "change_in_the_work_function_eV": -1.16, "atoms_around_the_adatom_A": "Mo 0.00 0.00 0.00; Pt -1.37 -0.79 -2.06; Pt 1.37 -0.79 -2.06; Pt 0.00 1.58 -2.06; Pt 0.00 -3.12 -2.05; Pt -2.71 1.56 -2.05; Pt 2.71 1.56 -2.05"}, "saddle of the hop": {"energy_over_the_lowest_site_eV": 0.125, "place": "a bridge", "nearest_neighbours_A": "2 Pt at 2.55", "height_over_the_clean_slab's_outermost_atom_A": 2.12, "most_displaced_atom_of_the_slab": "Pt, by 0.06 Å", "adatom's_Bader_charge_e": 0.78, "adatom's_Hirshfeld_moment_muB": 3.67, "cell's_moment_muB": 3.54, "change_in_the_work_function_eV": -1.12, "adatom's_rough_share_of_the_motion_along_the_path": 0.97, "atoms_around_the_adatom_A": "Mo 0.00 0.00 0.00; Pt -1.38 0.02 -2.15; Pt 1.38 0.02 -2.15; Pt 0.00 -2.31 -2.05; Pt 0.00 2.35 -2.06; Pt -2.71 -2.33 -2.10; Pt 2.71 -2.33 -2.10; Pt -2.71 2.36 -2.11; Pt 2.71 2.36 -2.11"}, "other site 1": {"energy_over_the_lowest_site_eV": 0.025, "place": "an fcc hollow (above no atom of the second layer)", "nearest_neighbours_A": "3 Pt at 2.61", "height_over_the_clean_slab's_outermost_atom_A": 2.1, "most_displaced_atom_of_the_slab": "Pt, by 0.03 Å", "adatom's_Bader_charge_e": 0.81, "adatom's_Hirshfeld_moment_muB": 3.5, "cell's_moment_muB": 3.37, "change_in_the_work_function_eV": -1.19, "atoms_around_the_adatom_A": "Mo 0.00 0.00 0.00; Pt -1.36 0.79 -2.09; Pt 0.00 -1.57 -2.09; Pt 1.36 0.79 -2.09; Pt -2.71 -1.56 -2.08; Pt 2.71 -1.56 -2.08; Pt 0.00 3.13 -2.08"}}, "clean_surface": {"work_function_eV": {"r²SCAN+rVV10": 5.62, "PBEsol": 5.62, "RPBE": 5.34}, "top_layer's_d_band_centre_from_the_Fermi_level_eV": {"r²SCAN+rVV10": {"Pt": -2.79}}}, "free_atom": {"moment_muB": {"r²SCAN+rVV10": 6.0, "PBEsol": 6.0, "RPBE": 6.0}}, "run_times": ["r²SCAN+rVV10 relaxation of a bulk metal in the DFT code (2 atoms): 12 s on 8 vCPUs (AMD EPYC).", "r²SCAN+rVV10 relaxation of a clean slab (64 atoms): 545 s on 16 vCPUs (AMD EPYC).", "search for sites and paths on the learned potential PET-MAD-S v1.6.0 (65 atoms): 187 s on 8 vCPUs (Intel Xeon).", "r²SCAN+rVV10 single points that steer the search in the DFT code, 6 runs (65 atoms): 253 to 2,031 s each on 16 vCPUs (AMD EPYC, Intel Xeon).", "search for sites and paths on the learned potential PET-OMat-S v1.0.0, corrected to the DFT points so far, 3 runs (65 atoms): 67 to 185 s each on 8 vCPUs (AMD EPYC).", "r²SCAN+rVV10 points that settle a minimum, and its search for lower states, in the DFT code, 2 runs (65 atoms): 1,291 to 2,069 s each on 16 vCPUs (Intel Xeon).", "r²SCAN+rVV10 points that settle a saddle, and its search for lower states, in the DFT code (65 atoms): 1,366 s on 16 vCPUs (Intel Xeon 6975P-C).", "r²SCAN+rVV10 single point of a clean slab, with the search for lower states, in the DFT code (64 atoms): 586 s on 16 vCPUs (AMD EPYC).", "r²SCAN+rVV10 states of a free atom in the DFT code (1 atoms): 34 s on 8 vCPUs (AMD EPYC).", "r²SCAN+rVV10 single points for the adatom's vibrations in the DFT code, 2 runs (65 atoms): 1,006 to 2,174 s each on 16 vCPUs (Intel Xeon).", "PBEsol relaxation of a bulk metal in the DFT code (2 atoms): 8 s on 8 vCPUs (AMD EPYC).", "PBEsol relaxation of a clean slab, 2 runs (64 atoms): 16 to 187 s each on 16 vCPUs (AMD EPYC).", "PBEsol single point of a clean slab, with the search for lower states, in the DFT code (64 atoms): 298 s on 16 vCPUs (AMD EPYC).", "PBEsol states of a free atom in the DFT code (1 atoms): 10 s on 8 vCPUs (AMD EPYC).", "PBEsol points that settle a minimum, and its search for lower states, in the DFT code, 2 runs (65 atoms): 335 to 683 s each on 16 vCPUs (Intel Xeon).", "PBEsol points that settle a saddle, and its search for lower states, in the DFT code (65 atoms): 413 s on 16 vCPUs (Intel Xeon).", "RPBE relaxation of a bulk metal in the DFT code (2 atoms): 8 s on 8 vCPUs (AMD EPYC).", "RPBE relaxation of a clean slab, 2 runs (64 atoms): 16 to 191 s each on 16 vCPUs (AMD EPYC).", "RPBE single point of a clean slab, with the search for lower states, in the DFT code (64 atoms): 202 s on 16 vCPUs (AMD EPYC).", "RPBE states of a free atom in the DFT code (1 atoms): 9 s on 8 vCPUs (AMD EPYC).", "RPBE points that settle a minimum, and its search for lower states, in the DFT code, 2 runs (65 atoms): 374 to 424 s each on 16 vCPUs (AMD EPYC, Intel Xeon).", "RPBE points that settle a saddle, and its search for lower states, in the DFT code (65 atoms): 351 s on 16 vCPUs (Intel Xeon)."]}